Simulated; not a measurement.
{"material": "GaN with Zn on 8.33% of the cation sites and Zr on 8.33% of the cation sites, as a (0001) film at -2% biaxial strain", "wanted": "its permittivity, stiffness and piezoelectric constants", "series": ["GaN with 4 X on cation sites and 4 Zr on cation sites, in a cell of 48 formula units, as a film at -2% strain: the element X changes", "GaN with 4 Zn on cation sites and 4 X on cation sites, in a cell of 48 formula units, as a film at -2% strain: the element X changes", "GaN with 4 Zn on cation sites and 4 Zr on cation sites, in a cell of 48 formula units, as a film: the strain changes", "GaN with n Zn on cation sites and n Zr on cation sites, in a cell of 48 formula units, as a film at -2% strain: the number n changes"], "method": "Plane-wave PAW DFT in our DFT code, at 0 K, in a neutral periodic cell of 48 formula units, Ga40Zn4Zr4N48, with a smooth cutoff centred at 570 eV (510 in HSE06). Structures were searched with the learned potential PET-MAD, and relaxed on the forces of r²SCAN+rVV10. The cations are in one fixed quasi-random arrangement. The film is a bulk cell with no surfaces, whose plane is held at this strain from the same composition's stress-free wurtzite phase (positive is tensile). Its height is free. Values in r²SCAN, PBEsol and LDA are each relaxed again in that functional, on its own lattice. Gaps are between the last filled and the first empty level on four k-points that include Γ, after a search for lower electronic states, and HSE06's are on the r²SCAN+rVV10 structures. Optical permittivities and Born charges are by perturbation theory, on k-points that our DFT code refines. The ions' harmonic response, the stiffness and the Berry phases are by finite differences on a shifted 2×2×2 k-mesh.", "definitions": "Permittivities are relative and at fixed strain, stiffnesses are at fixed field, and piezoelectric constants are the proper ones. All are those of one domain, with no part from moving walls, hopping defects or a change of phase. Axis 3 is c, from a cation to the anion that it bonds along c, and the tensors are averaged about it. d33f = e33/C33 and e31f = e31 − e33·C13/C33 are a clamped film's, kt² = e33²/(e33² + ε₀·ε33·C33), and the sound speed is the longitudinal one at open circuit. Stiffnesses are the slopes of the stress in the strained state, and C13 is that of σ3. The effective polar frequency is that at which one vibration with all the Born charges' strength would give the ions' part of the permittivity. The shifts are means along axis 3, for a field or a strain along it, and linearity is tested only there. Coordinations are Hoppe's effective ones.", "known_errors": ["Mean errors of r²SCAN+rVV10 against measurements at room temperature, with marks that were set beforehand: undoped wurtzites' stiffness, 5% on 15 values (mark 10%); undoped wurtzites' piezoelectric constants, 17% on 6 values (mark 20%); undoped wurtzites' static permittivity, 8% on 5 values (mark 15%); d33 in wurtzite alloys other than AlScN, 57% on 4 values (mark 30%), which misses; their gain in d33, 37% on 6 changes with doping (mark 50%); wurtzites' optical permittivity, 12% on 11 values (mark 10%) and 37% on 5 changes with doping (mark 50%), which misses.", "For GaN alone, the sizes were off by these amounts: static permittivity +0 to +1% (2 values); stiffness −2 to +5% (5 values); optical permittivity +1% (1 value).", "Most alloys' measured values are films' or resonators', and laboratories differ by up to about half, so that error may not all be the method's. Strained films, GaN's piezoelectric constants and hosts other than AlN, GaN and ZnO weren't checked against measurements.", "Against denser k-meshes, in three alloys, the semilocal permittivities, stiffnesses and e33 moved by 0.2% at most, and the shears' e by under 2%.", "In 8 polar cells VASP, along our DFT code's patterns of shifts, differed on average by 12.6% in the ions' part of ε33, 1.2% in e33 and 0.3% in C33.", "In 12 nitride alloys, the standard deviation between two or three quasi-random arrangements was 0 to 8% in e33, 1 to 12% in d33f and 0 to 5% in ε33."], "phases": {"wurtzite": {"static_permittivity_33": {"r²SCAN+rVV10": 12.13, "r²SCAN": 12.23, "PBEsol": 12.83, "LDA": 12.37}, "static_permittivity_11": {"r²SCAN+rVV10": 9.98, "r²SCAN": 10.02, "PBEsol": 10.6, "LDA": 10.24}, "optical_permittivity_33": {"r²SCAN+rVV10": 6.0, "r²SCAN": 5.98, "PBEsol": 6.56, "LDA": 6.4}, "optical_permittivity_11": {"r²SCAN+rVV10": 5.65, "r²SCAN": 5.63, "PBEsol": 6.17, "LDA": 6.01}, "e33_C_per_m2": {"r²SCAN+rVV10": 0.86, "r²SCAN": 0.78, "PBEsol": 0.81, "LDA": 0.9}, "e31_C_per_m2": {"r²SCAN+rVV10": -0.68, "r²SCAN": -0.65, "PBEsol": -0.67, "LDA": -0.71}, "e15_C_per_m2": {"r²SCAN+rVV10": -0.43, "r²SCAN": -0.4, "PBEsol": -0.4, "LDA": -0.43}, "d33f_pm_per_V": {"r²SCAN+rVV10": 2.28, "r²SCAN": 2.1, "PBEsol": 2.28, "LDA": 2.36}, "e31f_C_per_m2": {"r²SCAN+rVV10": -0.95, "r²SCAN": -0.89, "PBEsol": -0.93, "LDA": -1.0}, "thickness_coupling_kt2_percent": {"r²SCAN+rVV10": 1.8, "r²SCAN": 1.5, "PBEsol": 1.6, "LDA": 1.9}, "C33_GPa": {"r²SCAN+rVV10": 375, "r²SCAN": 371, "PBEsol": 356, "LDA": 380}, "C11_GPa": {"r²SCAN+rVV10": 353, "r²SCAN": 351, "PBEsol": 334, "LDA": 354}, "C12_GPa": {"r²SCAN+rVV10": 164, "r²SCAN": 160, "PBEsol": 156, "LDA": 167}, "C13_GPa": {"r²SCAN+rVV10": 118, "r²SCAN": 114, "PBEsol": 113, "LDA": 123}, "C44_GPa": {"r²SCAN+rVV10": 77, "r²SCAN": 78, "PBEsol": 73, "LDA": 76}, "sound_speed_along_c_km_per_s": {"r²SCAN+rVV10": 7.84, "r²SCAN": 7.8, "PBEsol": 7.64, "LDA": 7.8}, "gap_eV": {"r²SCAN+rVV10": 2.06, "r²SCAN": 2.07, "PBEsol": 1.61, "LDA": 1.8, "HSE06": 2.95}, "lattice_constants_A": {"r²SCAN+rVV10": [3.159, 5.261], "r²SCAN": [3.166, 5.271], "PBEsol": [3.162, 5.27], "LDA": [3.133, 5.225]}, "what_explains_them_in_r²SCAN+rVV10": {"c_over_a": 1.665, "mean_u": 0.3735, "least_and_most_buckling_of_a_column_A": [0.54, 0.71], "volume_per_cation_site_A3": 22.74, "density_g_per_cm3": 6.22, "by_element": {"Ga": {"coordination": 4.0, "bond_A": 1.93, "bader_charge_e": 1.66, "born_charge_11_33_e": [2.65, 2.8], "shift_against_N_pm_per_MV_per_cm": 0.24, "shift_against_N_pm_per_percent_of_strain": 0.73}, "Zn": {"coordination": 4.0, "bond_A": 2.01, "bader_charge_e": 1.12, "born_charge_11_33_e": [1.86, 2.09], "shift_against_N_pm_per_MV_per_cm": 0.25, "shift_against_N_pm_per_percent_of_strain": 0.86}, "Zr": {"coordination": 4.0, "bond_A": 2.044, "bader_charge_e": 2.28, "born_charge_11_33_e": [3.88, 4.33], "shift_against_N_pm_per_MV_per_cm": 0.42, "shift_against_N_pm_per_percent_of_strain": 2.37}, "N": {"coordination": 4.0, "bond_A": 1.945, "bader_charge_e": -1.67, "born_charge_11_33_e": [-2.68, -2.87]}}, "mean_stress_in_the_plane_GPa": -8.4, "effective_polar_frequency_11_33_per_cm": [558, 501], "ions'_part_of_the_permittivity_33": {"linear": 6.12, "between fields of ±1 MV/cm": 6.13}, "with_the_ions_clamped": {"e33_C_per_m2": -1.01, "C33_GPa": 459}, "ions'_part_of_e33_C_per_m2": {"linear": 1.86, "between strains of ±0.5%": 1.86}}, "second_code": {"method": "VASP 6.6.1, in r²SCAN+rVV10 at 600 eV on a shifted 2×2×2 k-mesh, from its own forces, stresses and Berry phases at our DFT code's structure, with the ions free only along our DFT code's patterns of shifts", "no_result": "VASP's electrons didn't converge."}}}, "changes": {"from": "GaN with Zn on 8.33% of the cation sites and Zr on 8.33% of the cation sites, as a (0001) film at 0% biaxial strain", "the wurtzite phase's static permittivity along c": {"r²SCAN+rVV10": -0.82, "r²SCAN": -0.84, "PBEsol": -0.96, "LDA": -0.92, "methods_agree_on_the_sign": "yes"}, "the wurtzite phase's e33, in C/m²": {"r²SCAN+rVV10": -0.34, "r²SCAN": -0.35, "PBEsol": -0.38, "LDA": -0.37, "methods_agree_on_the_sign": "yes"}, "the wurtzite phase's d33 with its plane clamped, in pm/V": {"r²SCAN+rVV10": -1.31, "r²SCAN": -1.3, "PBEsol": -1.48, "LDA": -1.4, "methods_agree_on_the_sign": "yes"}, "the wurtzite phase's thickness coupling kt², in %": {"r²SCAN+rVV10": -1.8, "r²SCAN": -1.7, "PBEsol": -1.9, "LDA": -2.0, "methods_agree_on_the_sign": "yes"}, "the wurtzite phase's C33, in GPa": {"r²SCAN+rVV10": 40, "r²SCAN": 40, "PBEsol": 40, "LDA": 42, "methods_agree_on_the_sign": "yes"}}, "r²SCAN+rVV10_structure_of_the_wurtzite_phase": {"cell_A": [[9.477, 0.0, 0.0], [0.0, 10.943, 0.0], [0.0, 0.0, 10.523]], "fractional_positions": {"Ga": "0.9983 0.9997 0.9972; 0.1664 0.2469 0.9983; 0.0021 0.1621 0.2508; 0.1663 0.4090 0.2496; 0.0006 0.9989 0.5011; 0.1661 0.2434 0.5019; 0.0003 0.1653 0.7494; 0.1654 0.4134 0.7530; 0.0033 0.5018 0.9945; 0.1619 0.7546 0.9927; 0.0006 0.6718 0.2537; 0.1644 0.9246 0.2517; 0.9987 0.5008 0.5076; 0.1632 0.7584 0.5048; 0.0015 0.6680 0.7485; 0.1674 0.9186 0.7488; 0.3343 0.0002 0.9966; 0.5016 0.2472 0.9977; 0.3325 0.1664 0.2504; 0.5001 0.4050 0.2492; 0.5019 0.2419 0.5022; 0.3349 0.1650 0.7491; 0.3335 0.4947 0.9955; 0.4995 0.7553 0.9877; 0.4993 0.9286 0.2532; 0.5007 0.7590 0.5092; 0.4986 0.9195 0.7494; 0.8315 0.2448 0.9924; 0.6657 0.1598 0.2510; 0.6674 0.9985 0.5010; 0.8335 0.2452 0.5061; 0.6643 0.1656 0.7498; 0.8328 0.4159 0.7522; 0.6632 0.4989 0.9895; 0.8359 0.7537 0.9920; 0.8355 0.9230 0.2513; 0.6707 0.4981 0.5115; 0.8362 0.7526 0.5068; 0.6663 0.6680 0.7489; 0.8337 0.9183 0.7503", "Zn": "0.3329 0.0018 0.5023; 0.5005 0.4121 0.7538; 0.3319 0.6693 0.7578; 0.6668 0.9998 0.9991", "Zr": "0.3269 0.6699 0.2352; 0.3354 0.4979 0.5053; 0.8370 0.4119 0.2484; 0.6682 0.6744 0.2515", "N": "0.9994 0.0016 0.1839; 0.1639 0.2473 0.1848; 0.9983 0.1657 0.4359; 0.1565 0.4125 0.4345; 0.9994 0.0012 0.6852; 0.1658 0.2488 0.6866; 0.0005 0.1661 0.9349; 0.1654 0.4138 0.9382; 0.0101 0.5066 0.1834; 0.1527 0.7606 0.1812; 0.9996 0.6651 0.4380; 0.1607 0.9168 0.4326; 0.0001 0.4994 0.6905; 0.1614 0.7538 0.6860; 0.0000 0.6659 0.9342; 0.1656 0.9191 0.9358; 0.3314 0.0018 0.1848; 0.5023 0.2436 0.1855; 0.3330 0.1745 0.4320; 0.5141 0.4116 0.4338; 0.3319 0.0002 0.6915; 0.4998 0.2435 0.6831; 0.3329 0.1675 0.9368; 0.4988 0.4145 0.9446; 0.3339 0.4871 0.1895; 0.5004 0.7637 0.1784; 0.3335 0.6762 0.4338; 0.5058 0.9159 0.4344; 0.3265 0.4979 0.6927; 0.5036 0.7526 0.6893; 0.3303 0.6648 0.9573; 0.4950 0.9171 0.9325; 0.6685 0.9981 0.1913; 0.8338 0.2395 0.1815; 0.6703 0.1653 0.4362; 0.8350 0.4150 0.4443; 0.6685 0.9997 0.6853; 0.8338 0.2500 0.6890; 0.6659 0.1709 0.9322; 0.8352 0.4168 0.9414; 0.6598 0.4988 0.1817; 0.8424 0.7558 0.1813; 0.6674 0.6655 0.4467; 0.8346 0.9150 0.4368; 0.6718 0.5022 0.6912; 0.8344 0.7507 0.6889; 0.6675 0.6674 0.9383; 0.8388 0.9154 0.9327"}}, "run_times": ["one phase's search with PET-MAD, and its r²SCAN+rVV10 relaxations in our DFT code (96 atoms): 164 s on 4 vCPUs (AMD EPYC).", "one phase's search with PET-MAD, and its r²SCAN+rVV10 relaxations in our DFT code (96 atoms): 124 s on 8 vCPUs (AMD EPYC).", "one phase's r²SCAN+rVV10 relaxations in our DFT code as a clamped film, with starts and steps from PET-MAD (96 atoms): 155 s on 8 vCPUs (Intel Xeon).", "r²SCAN+rVV10 relaxations and responses to fields and strains, for 1 phase, in our DFT code (96 atoms): 3,482 s on 16 vCPUs (Intel Xeon).", "the phases relaxed again in r²SCAN, in our DFT code, with steps from PET-MAD (96 atoms): 100 s on 8 vCPUs (Intel Xeon).", "r²SCAN relaxations and responses to fields and strains, for 1 phase, in our DFT code (96 atoms): 2,365 s on 16 vCPUs (Intel Xeon).", "the phases relaxed again in PBEsol, in our DFT code, with steps from PET-MAD (96 atoms): 74 s on 8 vCPUs (Intel Xeon).", "PBEsol relaxations and responses to fields and strains, for 1 phase, in our DFT code (96 atoms): 1,448 s on 16 vCPUs (AMD EPYC).", "the phases relaxed again in LDA, in our DFT code, with steps from PET-MAD (96 atoms): 110 s on 8 vCPUs (Intel Xeon).", "LDA relaxations and responses to fields and strains, for 1 phase, in our DFT code (96 atoms): 1,692 s on 16 vCPUs (Intel Xeon).", "HSE06 single points in our DFT code, with a search for lower electronic states (96 atoms): 206 s on 16 vCPUs (AMD EPYC)."]}